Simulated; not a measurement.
{"formula": "InTiS2", "space_group": "R-3m", "property": "orbital make-up of the electronic states", "method": {"name": "r²SCAN, with Löwdin's projections of the states", "program": "our DFT code", "known_error": "In our tests on 61 crystals, our DFT code and VASP agreed within 0.05 eV on a centre and 1 point on a share nine times in ten, but another choice of orbitals often changes a share by 10 to 60% of itself, and typically moves a centre by 0.1 eV, or by 0.3 for an early metal's d and 0.7 for a metal's p."}, "notes": ["Our DFT code projects the states on free atoms' orbitals, made orthogonal by Löwdin's method, and our own script averages over energy, so counts and shares are approximate.", "A shell's centre is the mean energy of the middle 80% of its filled states, over all its element's atoms, and its marks are the means around their 10% and 90% points. Its count includes its share of the bonds, so a formally empty shell has one too.", "Energies are from the Fermi level, and states are counted down to −17 eV. A shell may have gaps between its marks, so its centre is a mean and needn't be a level. Weight in a distant band can pull a mark far out, and the centre too.", "Densities of states are of both spins, and are converged to about 5%, except beside narrow peaks and in dips. Those at the Fermi level are averaged over about 0.1 eV, so beside a steep edge they take in its tail.", "The rest of the states lies in shells that aren't named, such as most elements' outer s, or in no orbital, as between the atoms. Most metals' empty p shells aren't projected on, so their neighbours' counts and shares take in part of that weight.", "These states are calculated without spin–orbit coupling, which would split In 5p."], "values": {"filled_shells": {"In 5s": {"electrons_per_atom": 1.4, "centre_eV": -4.6, "lower_mark_eV": -7.4, "upper_mark_eV": -1.1}, "In 5p": {"electrons_per_atom": 1.5, "centre_eV": null, "lower_mark_eV": null, "upper_mark_eV": -0.5}, "Ti 3d": {"electrons_per_atom": 2.7, "centre_eV": -3.53, "lower_mark_eV": null, "upper_mark_eV": -0.5}, "S 3p": {"electrons_per_atom": 4.6, "centre_eV": -3.94, "lower_mark_eV": -5.7, "upper_mark_eV": -2.1}}, "states_at_the_fermi_level_per_eV_per_atom": 0.53, "mean_states_per_eV_per_atom_in_ranges_from_the_fermi_level": {"−1.5 to 0 eV": 0.23, "−0.3 to 0 eV": 0.4, "0 to 0.3 eV": 0.65, "0 to 1.5 eV": 0.78}, "shares_at_the_fermi_level_percent": {"Ti 3d": 63, "In 5p": 16, "S 3p": 10, "In 5s": 6, "the rest": 4}, "states_at_the_fermi_level_per_eV_per_atom_of_its_element": {"In 5s": 0.14, "In 5p": 0.35, "Ti 3d": 1.32, "S 3p": 0.11}}, "structure": {"cell": {"a": 3.386, "c": 25.791}, "sites": [["In", "3a", 0, 0, 0], ["Ti", "3b", 0, 0, 0.5], ["S", "6c", 0, 0, 0.1111]], "relaxed_in": "r²SCAN", "starting_structure": "a calculated one from the Alexandria database"}, "ground_state": {"method": "r²SCAN", "program": "our DFT code", "energy_above_hull_meV_per_atom": 19, "magnetic_order": "none"}, "notes_on_the_results": {"notes": ["Part of In 5p lies far down, among the s bands, which pull its lower mark down to −10.1 eV, and can pull its centre too, which comes out at −3.53 eV, so neither is given as a value.", "Part of Ti 3d lies far down, among the s bands, which pull its lower mark down to −8.5 eV, so that isn't given as a value.", "Within 1.5 eV of the Fermi level the density of states, per eV and atom and averaged over about 0.1 eV, is highest (1.39) at +1.35 eV. Within 1.5 eV of the Fermi level it is lowest (0.13) at −0.70 eV.", "The remaining notes are on the crystal's structure and ground state.", "The crystal's relaxation began in space group P1 with 4 atoms in the primitive cell, and ended within 0.03 Å of the higher symmetry of space group R-3m."]}, "run_times": {"this_property": ["Our DFT code, r²SCAN single point with density of states (4 atoms, 576 k-points, 4,048-point k-mesh for the density of states): 65 s on 16 vCPUs (Intel Xeon)."]}}